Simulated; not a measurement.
{"step": "Rh(cyclo[CCHCHCHCH])(C2H4)2* → Rh(C2H4)2* + cyclo[CCHCHCHCH]*", "face": "Rh(111)", "about": "Part of a network of reactions for the thermal atomic layer deposition of Rh on itself. The slab was cut from the crystal at rev-vdW-DF2's lattice (a = 3.811 Å), and is 6.6 Å thick, with its lowest 50% of atoms held. In rev-vdW-DF2's tests of this slab with Cl, CO and an adatom, a finer k-mesh than the energies' moved an energy of adsorption by up to 0.01 eV (0.6%), a wider cell (where the site was the same) by 0.04 eV (2.1%), and more held layers by 0.06 eV (3.0%), where the percentages are of those energies' mean size. The clean slab has no moment in rev-vdW-DF2, but r²SCAN+rVV10 has a magnetic state that is 3 meV an atom lower, which isn't used.", "method": "Plane-wave PAW DFT in our DFT code. rev-vdW-DF2 made the structures and vibrations, from starts that learned potentials proposed, and r²SCAN+rVV10, optB88-vdW and RPBE are single points on those structures. optB88-vdW is close kin to rev-vdW-DF2, so their agreement shows little, and RPBE has no dispersion, so it binds large fragments too weakly. A star marks what is adsorbed. Each fragment is alone in its cell on a clean face, where a film that grows is crowded and rough. Energies are electronic, with no zero-point energy unless they say so. The slab is Rh100, with its lowest 50 atoms held, in a cell of 1.57 nm² by 25 Å, with a dipole correction. Its k-mesh is 2×2 shifted for structures and 3×3 for energies, which are extrapolated from a Gaussian smearing of 0.2 eV. Each energy had a search for lower electronic states. rev-vdW-DF2's also tested for a magnet, and the other methods have spin only where it found one. Wavenumbers are with the slab held still, so by the reduced mass the stretch of a bond to one of its atoms is too low, by up to about half where that atom is much the lighter. Reactants and products are each at their lowest found, and apart, from runs that aren't among those timed here. Atoms count as bonded within 1.22 times the sum of their covalent radii plus 0.1 Å, and hollows of different stacking aren't told apart.", "search": "The learned potential PET-MAD began 32 scans, and refined the lowest, which it also tried at 24 other places. Another learned potential climbed from 32 copies of the lowest tops. DFT tried 5 of the lowest paths, and a lower one may exist. Moves between sites and conformers are taken to be faster than the step. One calculator jumped between all these structures, which is the likely cause of any warning on its trajectory's energy.", "known_errors": ["Against 15 barriers of small molecules on Ru, Rh, Ir and NiAl, derived from measurements (three are those of functionals that match molecular beams, one of them RPBE), the mean absolute error was 0.41 eV (46% of the mean size) in rev-vdW-DF2, 0.50 (55%) in r²SCAN+rVV10, 0.35 (39%) in optB88-vdW and 0.16 (18%) in RPBE. On average rev-vdW-DF2 put the 7 from the gas 0.56 eV (77%) too low, the 5 splittings on the surface 0.29 eV (31%) too low and the 3 recombinations 0.28 eV (22%) too high. In rev-vdW-DF2, 29 differences between them of over 0.2 eV (0.87 on average) were 58% off, and 86% had the right sign. So rev-vdW-DF2 missed our pass mark (0.2 eV and 25%, with differences under 50% off and 85% right in sign). RPBE met it. Trends between faces are barely tested. No measured case had a halogen, a precursor or a large ligand, or was on Mo or a silicide.", "In all 26 whole reactions that were checked against tabulated enthalpies (of metal halides, carbonyls and RuO₄), all four methods put the way from the gaseous precursor to the film too far uphill, by a mean 1.6 to 1.9 eV a molecule (47% to 57% of the mean size). Their spread doesn't show this error, and how it's shared among the steps is unknown.", "A random 162 steps were searched again on PET-MAD alone, about three times as hard and from another seed. In rev-vdW-DF2 its top was over 0.1 eV lower (about 14% of a typical barrier) in 24, and that much higher in 11. Only 10 of the lower ones were converged saddles that lead to the products, and those were at most 0.5 eV lower.", "As a test of the program alone, VASP made r²SCAN+rVV10 single points on the same structures for 1099 steps of smaller fragments without spin. Its barriers differed from our DFT code's by a mean 0.004 eV (0.6% of their mean size), and by at most 0.03."], "outcome": "The top is a saddle that was converged on DFT's forces, with a negative curvature along its mode. DFT relaxations from its two sides gave the structures before and after it. Those could stop at 0.05 eV/Å, so either may be a shelf and no true minimum.", "top_above_the_reactants_eV": {"rev-vdW-DF2": 0.52, "r²SCAN+rVV10": 0.61, "optB88-vdW": 0.45, "RPBE": 0.37, "range": "0.24 eV, 49% of their mean size (0.16 eV without RPBE)"}, "reaction_energy_eV": {"rev-vdW-DF2": 0.53, "r²SCAN+rVV10": 0.51, "optB88-vdW": 0.51, "RPBE": 0.4, "range": "0.13 eV, 27% of their mean size (0.02 eV without RPBE)", "signs": "agree"}, "rates": {"about": "By transition-state theory, at kT/h over the highest in free energy of the top and the two sides, with no tunnelling, diffusion or count of equivalent paths. Where two fragments meet, a constant is per site, and is to be multiplied by both coverages. The adsorbate's atoms vibrate harmonically on a rigid slab, with imaginary modes and those under 50 cm⁻¹ raised to that, which understates the entropy of what is loosely bound.", "°C": [200, 300, 400], "forward": {"rev-vdW-DF2_zero_point_change_to_the_top_eV": 0.01, "rev-vdW-DF2_prefactor_over_the_top_at_300_°C_per_s": "6.7e+12", "log10_rate_constant_per_s": {"rev-vdW-DF2": [7.2, 8.2, 8.9], "r²SCAN+rVV10": [6.2, 7.4, 8.2], "optB88-vdW": [7.9, 8.8, 9.4], "RPBE": [8.7, 9.5, 10.0], "range": [2.5, 2.1, 1.8], "range_without_RPBE": [1.7, 1.4, 1.2]}}, "backward": {"rev-vdW-DF2_zero_point_change_to_the_top_eV": 0.05, "rev-vdW-DF2_prefactor_over_the_top_at_300_°C_per_s": "1.2e+12", "log10_rate_constant_per_s": {"rev-vdW-DF2": [11.7, 11.8, 11.8], "r²SCAN+rVV10": [10.5, 10.8, 11.0], "optB88-vdW": [12.2, 12.2, 12.2], "RPBE": [11.8, 11.9, 11.9], "range": [1.7, 1.4, 1.2], "range_without_RPBE": [1.7, 1.4, 1.2]}}}, "in_rev-vdW-DF2": {"apart": {"Rh(cyclo[CCHCHCHCH])(C2H4)2*": "Rh to 3 Rh; C to 1 Rh (×6)", "Rh(C2H4)2*": "Rh to 3 Rh; C to 1 Rh", "cyclo[CCHCHCHCH]*": "C to 3 Rh; C to 1 Rh (×4)"}, "along_the_path": {"before": {"eV_against_the_top_on_the_structures_mesh": -0.49, "parting_Rh1–C14_Å": 2.06, "bonded": "Rh to 3 Rh; C to 1 Rh (×5)"}, "top": {"eV_against_the_top_on_the_structures_mesh": 0.0, "parting_Rh1–C14_Å": 2.85, "bonded": "Rh to 3 Rh; C to 3 Rh; C to 1 Rh (×4)"}, "after": {"eV_against_the_top_on_the_structures_mesh": -0.03, "parting_Rh1–C14_Å": 3.24, "bonded": "Rh to 3 Rh; C to 3 Rh; C to 1 Rh (×4)"}}, "at_the_top": {"bonds_to_the_slab_Å": {"Rh1–Rh(s)": [2.58, 2.67, 2.76], "C14–Rh(s)": [2.06, 2.4, 2.52], "C15–Rh(s)": [2.08], "C17–Rh(s)": [2.32], "C19–Rh(s)": [2.53], "C21–Rh(s)": [2.09]}, "own_bonds_Å": {"Rh1–C2": 2.17, "Rh1–C5": 2.16, "C2–C5": 1.4, "Rh1–C8": 2.16, "Rh1–C11": 2.15, "C8–C11": 1.4, "C14–C15": 1.48, "C15–C17": 1.48, "C17–C19": 1.42, "C14–C21": 1.47, "C19–C21": 1.46}, "bader_charge_e": -0.08, "bader_charges_e": {"Rh1": 0.32, "C2": -0.09, "C5": -0.08, "C8": -0.08, "C11": -0.09, "C14": -0.21, "C15": -0.1, "C17": -0.09, "C19": -0.08, "C21": -0.1}, "work_function_eV": {"clean": 5.42, "with_it": 4.53}, "d_band_centre_of_the_bonded_atoms_when_clean_eV": -1.77, "largest_move_of_a_slab_atom_Å": 0.26, "wavenumbers_cm-1": "15 48 55 78 96 118 130 144 172 186 200 231 244 345 352 363 393 424 446 590 611 620 643 725 742 759 764 782 785 798 853 865 872 908 923 928 938 944 948 989 1029 1083 1168 1172 1204 1209 1210 1229 1293 1353 1402 1414 1479 1487 2944 2996 3000 3018 3043 3064 3066 3082 3092 3098 3106 3115", "structure_Å": "Rh1 0.00 0.00 2.25; C2 0.30 -1.07 4.11; H3 1.36 -1.31 4.20; H4 -0.13 -0.51 4.95; C5 -0.54 -1.82 3.27; H6 -0.16 -2.66 2.69; H7 -1.62 -1.85 3.44; C8 -1.66 0.97 3.22; H9 -2.39 1.30 2.47; H10 -2.06 0.33 4.01; C11 -0.49 1.73 3.44; H12 0.04 1.68 4.39; H13 -0.30 2.61 2.82; C14 2.43 -1.39 1.73; C15 2.65 -2.84 2.00; H16 1.89 -3.47 2.47; C17 4.08 -3.05 2.28; H18 4.47 -3.93 2.79; C19 4.70 -1.77 2.33; H20 5.69 -1.57 2.76; C21 3.71 -0.74 2.06; H22 3.80 0.29 2.43; Rh(s) 1.25 -0.83 0.14; Rh(s) -0.11 1.53 0.06; Rh(s) -1.47 -0.80 0.05; Rh(s) 2.54 -3.19 -0.04; Rh(s) 3.94 -0.74 -0.02; Rh(s) 5.20 -3.11 0.25"}}, "notes": ["Whatever has over nine atoms other than H is in a wider cell than the rest. Each energy is taken against its own cell's clean slab.", "In optB88-vdW the top lies below the reactants or the products, so the barrier is only the rise to the higher of those."], "doubts": ["Some of these results are doubtful; see the notes after them."], "notes_on_the_results": {"doubts": ["Rh(cyclo[CCHCHCHCH])(C2H4)2* has a ring that lies on the slab, and holds its Rh by only one carbon, so it's well on the way to splitting.", "On a rigid slab the saddle has no imaginary mode, so its lowest one is left out of the rates."]}, "run_times": ["a search for a fragment's poses with the learned potential PET-MAD (122 atoms): 1,241 s on 16 vCPUs (AMD EPYC).", "a search for a step's saddles with the learned potential PET-MAD (122 atoms): 2,274 s on 16 vCPUs (AMD EPYC).", "rev-vdW-DF2 search for a saddle and its ends in our DFT code, with the learned potential PET-MAD choosing the steps, 2 runs (122 atoms): 1,107 to 3,470 s each on 16 vCPUs (AMD EPYC).", "rev-vdW-DF2 relaxation of a slab in our DFT code (100 atoms): 59 s on 16 vCPUs (AMD EPYC).", "rev-vdW-DF2 single point on a slab in our DFT code, with a search for lower electronic states, 3 runs (100 to 122 atoms): 37 to 925 s each on 16 vCPUs (AMD EPYC).", "r²SCAN+rVV10 single point on a slab in our DFT code, with a search for lower electronic states, 2 runs (100 to 122 atoms): 352 to 373 s each on 16 vCPUs (AMD EPYC).", "optB88-vdW single point on a slab in our DFT code, with a search for lower electronic states, 2 runs (100 to 122 atoms): 75 to 157 s each on 16 vCPUs (AMD EPYC).", "RPBE single point on a slab in our DFT code, with a search for lower electronic states, 2 runs (100 to 122 atoms): 57 to 137 s each on 16 vCPUs (AMD EPYC).", "searches for saddles and their ends with a learned potential, and not DFT (122 atoms): 36 s on one shared H100.", "rev-vdW-DF2 force constants of an adsorbate by finite differences in our DFT code, 4 runs (122 atoms): 1,290 to 1,679 s each on 16 vCPUs (AMD EPYC)."]}